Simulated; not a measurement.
{"formula": "TiSi2", "space_group": "Cmcm", "property": "barrier to an atom's migration", "of": {"atom": "Si", "mechanism": "interstitial", "path": "the easiest"}, "method": {"name": "r²SCAN in a supercell, on paths from nudged elastic bands in the learned potential PET-MAD", "program": "The DFT code, with UPET 0.3.1 and ASE 3.30 for the paths"}, "notes": ["The barrier is the least energy, above the lowest form of one isolated interstitial, at which the hops that were found join into an endless path. The energy to make the interstitial, its binding to other defects, and zero-point motion are left out.", "The supercell has 54 atoms and repeats every 8.6 Å, with the crystal's lattice held. The interstitial is neutral, since the crystal is a metal.", "The potential's own values and the hops' lengths come from structures that the learned potential PET-MAD relaxed and DFT didn't. The potential was trained on r²SCAN.", "Fixed settings of the search for hops, unless a run says otherwise: BFGS relaxes the defect's forms to 0.015 eV/Å or for 150 steps, whichever comes first. A band starts with 5 to 9 images between its ends, and has springs of 1 eV/Å² and the improved tangent. FIRE moves it to 0.3 eV/Å or for 25 steps, and then, with its top image climbing and looser limits for the others, to 0.04 eV/Å or for 80 steps. A band that passes a resting place is split there. A top image that hasn't settled is then moved on its own, by BFGS. A hop is given up if its ends relax to other places, if over 0.12 eV/Å is left on its top image, or if an atom jumps over 2.2 Å between images. In a larger cell BFGS relaxes each form and saddle to 0.01 eV/Å or for 110 steps, with a saddle kept from moving along its band. Any band still running 120 minutes into the search is stopped, and so is any relaxation at 180 minutes.", "Fixed settings of DFT's correction of a hop: it takes up to 10 quasi-Newton steps, which start from the potential's force constants and move no atom over 0.2 Å. They end once the next is predicted to change the energy by under 0.02 eV, or 0.06 after the last that is allowed, and that change is added. A saddle whose first forces reach 0.15 eV/Å (rms) is also tested by a step off it."], "caution": "Some of these results are doubtful; see the notes after them.", "values": {"barrier_eV": 0.75, "path_crosses_the_crystal": "along a", "hops_calculated_in_DFT": [{"between": "two like interstitial sites", "atoms_move_by_Å": [1.94, 1.93], "saddle_above_the_lowest_form_eV": 0.75}, {"between": "two like interstitial sites", "atoms_move_by_Å": [1.96, 1.96], "saddle_above_the_lowest_form_eV": 1.03}], "neighbours_of_the_atom_that_moves_farthest": {"at_the_limiting_saddle": "5 Si at 2.23 to 2.56 Å and 3 Ti at 2.57 Å", "nearest_other_atom_there": "Ti at 3.33 Å"}, "by_the_learned_potential_alone": {"barrier_without_size_correction_eV": 1.01, "energies_along_the_limiting_hop_without_size_correction_eV": [0.0, 0.28, 0.82, 1.01, 0.79, 0.25, 0.0], "limiting_hop_bows_by_Å": 0.1}}, "structure": {"cell": {"a": 3.526, "b": 13.509, "c": 3.567}, "sites": [["Ti", "4c", 0, 0.1032, 0.25], ["Si", "4c", 0, 0.4417, 0.25], ["Si", "4c", 0, 0.7504, 0.25]], "relaxed_in": "r²SCAN", "starting_structure": "a calculated one from the Materials Project"}, "ground_state": {"method": "r²SCAN", "program": "dft", "energy_above_hull_meV_per_atom": 0, "magnetic_order": "none"}, "notes_on_the_results": {"notes": ["As the potential relaxes it in this supercell, without DFT, the interstitial is at (0.00, 0.31, 0.25), with 5 Si at 2.20 to 2.25 Å and 5 Ti at 2.73 Å.", "The barrier isn't corrected for the strain between the defect and its periodic copies, which is often worth 0.1 eV. The potential's correction, from a cell of 324 atoms (17.2 Å), wasn't applied, since the potential is too far from r²SCAN here.", "On the potential's interstitial and saddle, r²SCAN found forces of 0.12 eV/Å (rms). Relaxing them in r²SCAN moved atoms by up to 0.04 Å. That took 1 step for the interstitial and 1 step for the saddle.", "Joining hops into one network in all three directions takes 1.82 eV, by a calculation that rests partly on structures which only the potential PET-OMat relaxed.", "In the supercell the potential has 1.01 eV for the saddle that limits its own easiest path, and on the same structures, with no atom moved, a second potential, PET-OMat, has 0.85 eV.", "The search follows a limited number of forms and hops, and can miss a lower path. Of 18 candidate hops, 13 were followed to a saddle."]}, "run_times": {"this_property": ["The learned potential PET-MAD, relaxations and nudged elastic bands for an interstitial's hops (55 atoms, at least 13 paths, minima and saddles relaxed again with 325 atoms): 16 min on 16 vCPUs (Intel Xeon).", "The learned potential PET-MAD, finite-difference Hessian to precondition DFT's steps, 3 runs (55 atoms): 34 to 81 s each on 4 vCPUs, summing to 2.5 min.", "r²SCAN single point, 6 runs (55 atoms, 72 k-points): 51 to 85 s each on 16 vCPUs, summing to 7.2 min.", "Together these used 6.4 vCPU-hours."]}}